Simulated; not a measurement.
{"formula": "C14H14AgN5O2", "space_group": "P2/c", "property": "electric field gradients and quadrupole couplings", "method": {"name": "r²SCAN+rVV10", "program": "dft", "known_error": "In our tests on 74 crystals, 83 quadrupole couplings of various elements lay typically 10% from the measured ones, and within 25% four times in five, though small ones can be far off."}, "notes": ["The gradients are for atoms at rest. Vzz is the tensor's principal value of largest size. A coupling is the size of eQVzz/h, for the isotope's tabulated quadrupole moment Q (Stone, IAEA, INDC(NDS)-0833, 2021). A site's number counts its element's sites in the structure's order.", "Our tests had no ²H, and no ¹⁴N in a molecule. Where water or a CH₃, NH₃ or NH₄ group turns, a measured coupling is an average, and can be far smaller.", "The remaining notes are on the crystal's structure and ground state.", "r²SCAN+rVV10 puts Cu's and Ag's filled d levels too high, so such a compound's gap is typically 0.6 to 1.1 eV too narrow, and can close."], "caution": "Some of these results are doubtful; see the notes after them.", "structure": {"cell": {"a": 4.799, "b": 7.219, "c": 20.662, "beta": 101.38}, "sites": [["Ag", "2e", 0, 0.1889, 0.25], ["C", "4g", 0.1782, 0.2988, 0.9593], ["C", "4g", 0.1965, 0.0951, 0.9484], ["C", "4g", 0.3178, 0.0859, 0.6739], ["C", "4g", 0.3681, 0.0289, 0.9013], ["C", "4g", 0.3985, 0.16, 0.389], ["C", "4g", 0.4251, 0.2154, 0.1529], ["C", "4g", 0.4893, 0.1529, 0.6326], ["O", "4g", 0.011, 0.494, 0.8018], ["N", "2e", 0, 0.5985, 0.25], ["N", "4g", 0.0783, 0.0326, 0.478], ["N", "4g", 0.2816, 0.0952, 0.1835], ["H", "4g", 0.046, 0.3272, 0.9952], ["H", "4g", 0.0944, 0.3693, 0.9126], ["H", "4g", 0.2022, 0.1798, 0.6999], ["H", "4g", 0.2851, 0.2621, 0.4121], ["H", "4g", 0.3921, 0.3535, 0.9776], ["H", "4g", 0.3938, 0.3608, 0.1626], ["H", "4g", 0.4911, 0.3012, 0.8726]], "relaxed_in": "r²SCAN+rVV10", "starting_structure": "a measured one from the Crystallography Open Database"}, "values": {"sites": {"Ag": {"Vzz_1e21_V_per_m2": 18.1, "asymmetry": 0.82}, "C1": {"Vzz_1e21_V_per_m2": -0.98, "asymmetry": 0.93}, "C2": {"Vzz_1e21_V_per_m2": 3.48, "asymmetry": 0.08}, "C3": {"Vzz_1e21_V_per_m2": 3.22, "asymmetry": 0.82}, "C4": {"Vzz_1e21_V_per_m2": 3.28, "asymmetry": 0.3}, "C5": {"Vzz_1e21_V_per_m2": 3.15, "asymmetry": 0.09}, "C6": {"Vzz_1e21_V_per_m2": 3.05, "asymmetry": 0.77}, "C7": {"Vzz_1e21_V_per_m2": 2.99, "asymmetry": 0.12}, "O": {"Vzz_1e21_V_per_m2": -18.3, "asymmetry": 0.61, "isotope": "17O", "quadrupole_coupling_size_MHz": 11.3, "highest_NQR_line_MHz": 3.2}, "N1": {"Vzz_1e21_V_per_m2": -11.7, "asymmetry": 0.32, "Vzz_axis": "along b", "isotope": "14N", "quadrupole_coupling_size_MHz": 5.78, "highest_NQR_line_MHz": 4.79}, "N2": {"Vzz_1e21_V_per_m2": -10.2, "asymmetry": 0.12, "Vzz_axis": "along b", "isotope": "14N", "quadrupole_coupling_size_MHz": 5.04, "highest_NQR_line_MHz": 3.92}, "N3": {"Vzz_1e21_V_per_m2": -6.88, "asymmetry": 0.24, "Vzz_axis": "at 58° to its shortest bond (to C)", "isotope": "14N", "quadrupole_coupling_size_MHz": 3.4, "highest_NQR_line_MHz": 2.75}, "H1": {"Vzz_1e21_V_per_m2": 2.85, "asymmetry": 0.01, "isotope": "2H", "quadrupole_coupling_size_MHz": 0.197, "highest_NQR_line_MHz": 0.148}, "H2": {"Vzz_1e21_V_per_m2": 2.63, "asymmetry": 0.02, "isotope": "2H", "quadrupole_coupling_size_MHz": 0.182, "highest_NQR_line_MHz": 0.137}, "H3": {"Vzz_1e21_V_per_m2": 2.68, "asymmetry": 0.08, "isotope": "2H", "quadrupole_coupling_size_MHz": 0.185, "highest_NQR_line_MHz": 0.143}, "H4": {"Vzz_1e21_V_per_m2": 2.9, "asymmetry": 0.03, "isotope": "2H", "quadrupole_coupling_size_MHz": 0.2, "highest_NQR_line_MHz": 0.152}, "H5": {"Vzz_1e21_V_per_m2": 2.79, "asymmetry": 0.03, "isotope": "2H", "quadrupole_coupling_size_MHz": 0.193, "highest_NQR_line_MHz": 0.146}, "H6": {"Vzz_1e21_V_per_m2": 2.8, "asymmetry": 0.07, "isotope": "2H", "quadrupole_coupling_size_MHz": 0.193, "highest_NQR_line_MHz": 0.148}, "H7": {"Vzz_1e21_V_per_m2": 2.9, "asymmetry": 0.07, "isotope": "2H", "quadrupole_coupling_size_MHz": 0.201, "highest_NQR_line_MHz": 0.154}}}, "ground_state": {"method": "r²SCAN+rVV10", "program": "dft", "energy_above_hull_meV_per_atom": 332, "magnetic_order": "none"}, "notes_on_the_results": {"notes": ["By Löwdin's projections, N1's p orbital along the axis of Vzz holds 1.38 electrons, and the two across it 0.93 each on average; N2's p orbital along the axis of Vzz holds 1.56 electrons, and the two across it 1.10 each on average; N3's p orbital along the axis of Vzz holds 1.57 electrons, and the two across it 1.18 each on average. These counts move charge from anions to cations, so they compare only between sites with like neighbours, and to about 0.03 electron. In our tests such counts followed large changes of a gradient, but not always those of about 10%.", "Where the asymmetry is near 1, Vzz's sign and axis say little."]}, "run_times": {"this_property": ["r²SCAN+rVV10 single point with electric field gradients (72 atoms, 70 k-points): 32 s on 16 vCPUs (AMD EPYC).", "r²SCAN+rVV10 single point (72 atoms, 70 k-points): 44 s on 16 vCPUs (AMD EPYC).", "Together these used 20 vCPU-minutes."]}}